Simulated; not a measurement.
{"formula": "La2Ir3ZnSb4", "space_group": "P-4m2", "property": "optical response and colour of a metal", "method": {"name": "r²SCAN", "program": "dft", "known_error": "In our tests on 21 metals, its reflectance near 633 nm missed the measured one by 4 percentage points in the median, but by 19 to 28 in copper, TiN and AuAl₂, and in an earlier test by 38 in VN."}, "notes": ["The spectrum is that of independent particles, without local fields or spin–orbit coupling. The free electrons' damping isn't calculated, but taken as 0.1 eV. The transitions between bands are smeared by 0.1 eV, and their lifetimes, which would smooth peaks and dips, are left out.", "A reflectance is a flat surface's at normal incidence, and the colour is that of its mirror reflection in daylight. They and ε are means over polarisations. The film is free-standing and has that mean ε, and the sunlight is AM1.5G. The sphere is far smaller than the wavelength, and a value for a range is a mean over photon energy. The dip is the lowest clear local minimum from 390 to 750 nm, and its place is only rough.", "r²SCAN misplaces the f levels of La, so the transitions from or to them are unreliable.", "The lowest plasmon is taken as the first energy at which ε₁ rises through zero with an ε₂ under 2, or under 5 if that zero is sharp. The strongest peak of energy loss can lie far higher. Over 8 eV ε₁ often grazes zero, so the plasmon can be many eV wide, and another zero could have counted. Its energy hasn't been tested against measurement."], "values": {"unscreened_plasma_energy_of_free_electrons_eV": 3.95, "least_unscreened_plasma_energy_over_polarisations_eV": 2.52, "polarisation_of_plasmon_and_onset": "across c", "lowest_plasmon_eV": 15.31, "interband_onset_eV": null, "reflectance_percent": {"450 nm": 45, "550 nm": 42, "633 nm": 45, "650 nm": 46}, "permittivity_at_633_nm": {"ε1": 3.0, "ε2": 15}, "dip_in_reflectance": {"wavelength_nm": 520, "reflectance_percent": 41}, "interband_ε2": {"0.5 eV": 47, "0.75 eV": 29, "1 eV": 20, "1.25 eV": 17, "1.5 eV": 14, "2 eV": 14, "3 eV": 13, "5 eV": 8.1}, "colour_CIELAB": {"L*": 71, "a*": 4, "b*": -2, "C*": 4}, "sunlight_absorbed_by_an_opaque_piece_percent": 49, "daylight_through_a_10_nm_film_percent": 33, "width_of_hyperbolic_range_eV": 0.0, "absorption_of_a_small_sphere_in_water_um2_per_um3": {"400 to 700 nm": 15, "700 to 1350 nm": 7.9}, "mean_interband_ε2_from_800_to_2500_nm": 23}, "structure": {"cell": {"a": 4.612, "c": 10.467}, "sites": [["La", "2g", 0, 0.5, 0.248], ["Ir", "1a", 0, 0, 0], ["Ir", "2g", 0, 0.5, 0.6186], ["Zn", "1b", 0.5, 0.5, 0], ["Sb", "1c", 0.5, 0.5, 0.5], ["Sb", "1d", 0, 0, 0.5], ["Sb", "2g", 0, 0.5, 0.867]], "relaxed_in": "r²SCAN", "starting_structure": "a calculated one from the Alexandria database"}, "ground_state": {"method": "r²SCAN", "program": "dft", "energy_above_hull_meV_per_atom": 89, "magnetic_order": "none"}, "notes_on_the_results": {"notes": ["The free electrons' plasma energy is 3.95 eV (4.5 across c and 2.5 along c). The plasmon is given for light polarised across c, where the crystal conducts best. That polarisation's ε₁ first rises through zero at 1.57 eV, but with an ε₂ of 14 that is too damped to count as a plasmon. The lowest zero that is sharp, or has little loss, is the plasmon at 15.31 eV.", "For light polarised across c, the ε₂ of the transitions between bands is already over 1 at 0.3 eV, the lowest energy that is looked at, so no onset is given. A clear window, in which it stays under 1 just above the plasmon, is looked for only where the plasmon lies under 5 eV.", "The absorption of a small sphere of it in water has no strong, clear peak between 0.5 and 5 eV, but rises to 50 μm² per μm³ by 5 eV. The sphere's plasmon needs ε₁ near −3.5 and a small ε₂.", "From 1.13 eV to 1.57 eV, ε₁ is negative for one polarisation and positive for another, and that is the widest of several such stretches. But to count as hyperbolic it has to be larger in size than ε₂ in both, and no such range is 0.05 eV wide. Within that stretch it comes nearest at 1.36 eV, where ε is −3.7 + 16i across c and 4.0 + 17i along c."]}, "run_times": {"this_property": ["r²SCAN single point with independent-particle optics (10 atoms, 294 k-points, 147-point k-mesh for the optics, 176 bands, k·p interpolation between the k-points): 91 s on 4 vCPUs (AMD EPYC)."]}}